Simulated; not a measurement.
{"formula": "CaAl2O4", "space_group": "Pnma", "property": "barrier to an ion's migration", "of": {"ion": "Ca", "charge": 2, "mechanism": "vacancy", "path": "the easiest"}, "method": {"name": "r²SCAN in a supercell, on paths from nudged elastic bands in the learned potential PET-MAD", "program": "The DFT code, with UPET 0.3.1 and ASE 3.30 for the paths", "known_error": "For doubly charged ions in crystals without moments we have compared only four barriers with measurements, which plain r²SCAN missed by 0.1 to 0.3 eV, three of them too low."}, "notes": ["The barrier is the least energy, above the lowest form of one isolated vacancy, at which the hops that were found join into an endless path. The energy to make the vacancy, its binding to other defects, and zero-point motion are left out.", "The supercell has 84 atoms and repeats every 8.6 Å, with the crystal's lattice held. The vacancy is made by removing Ca²⁺, against a uniform background charge, so no polaron goes with it.", "The potential's own figures come from structures that the learned potential PET-MAD relaxed and DFT didn't. The potential was trained on r²SCAN, and has no notion of charge.", "Within one search, any second potential only recalculates the energies, with no atom moved, and its figures aren't given here.", "The search follows a limited number of forms and hops, and can miss a lower path.", "Fixed settings of the search for hops, unless a run says otherwise: BFGS relaxes the defect's forms to 0.015 eV/Å or for 150 steps, whichever comes first. Each hop is first relaxed halfway along, in up to 5 of the roomiest ways past the atoms in between. Only hops that may bear on a barrier, and a few more, get a band, by one of those ways. Another way gets one only if its middle lies below that band's top, so a lower way can be missed. A band starts with 5 to 9 images between its ends, and has springs of 1 eV/Å² and the improved tangent. FIRE moves it to 0.3 eV/Å or for 25 steps, and then, with its top image climbing and looser limits for the others, to 0.04 eV/Å or for 80 steps. A band that passes a resting place is split there. A top image that hasn't settled is then moved on its own, by BFGS. A hop is given up if its ends relax to other places, if over 0.12 eV/Å is left on its top image, or if an atom jumps over 2.2 Å between images. In a larger cell BFGS relaxes each form and saddle to 0.01 eV/Å or for 110 steps, with a saddle kept from moving along its unstable mode, or along its band if none is found. It counts as lost there if its fastest atom's distance to one of its 4 nearest neighbours changes by over 0.3 Å. Any band still running 120 minutes into the search is stopped, and so is any relaxation at 180 minutes.", "Fixed settings of the denser bands in PET-MAD: up to 12 hops that still have no saddle, and may decide the easiest path or the barrier that was asked for, get such bands from two starts, and keep the lower. Those have 7 to 35 images between their ends, whatever number the run has set, and springs of 5 eV/Å². FIRE moves them whole for up to 250 steps, and only then do their top images climb, by BFGS. They are given up 220 minutes into the search, and in this potential the search's other two limits on time are 180 minutes longer than usual.", "Fixed settings of DFT's correction of a hop: it takes up to 10 quasi-Newton steps, which start from the potential's force constants and move no atom over 0.2 Å. They end once the next is predicted to change the energy by under 0.02 eV, or 0.06 after the last that is allowed, and that change is added. A saddle whose first forces reach 0.15 eV/Å (rms) is also tested by a step off it, if any step is left.", "The remaining notes are on the crystal's structure and ground state.", "The measured crystal that matches it was made under high pressure, and may be only metastable at normal pressure.", "A real form can lie above another if it is made at high pressure or temperature. DFT can also misrank two forms, as r²SCAN puts rutile above anatase, and hcp Co above bcc.", "The gap in r²SCAN is typically 20 to 30% too narrow, by our tests."], "caution": "Some of these results are doubtful; see the notes after them.", "values": {"barrier_eV": 1.14, "path_crosses_the_crystal": "along b", "hops_calculated_in_DFT": [{"between": "two Ca sites", "length_Å": 2.87, "direction": "along b", "saddle_above_the_lowest_form_eV": 1.14}], "neighbours_of_the_moving_ion": {"at_the_limiting_saddle": "3 O at 2.08 to 2.15 Å, 4 more O at 2.74 Å and 6 Al at 2.89 to 3.22 Å", "nearest_other_atom_there": "Al at 3.46 Å", "nearest_O_there_had_they_not_moved": "1.82 to 1.94 Å", "nearest_O_when_it_is_on_its_lattice_site": "8 at 2.31 to 2.47 Å"}, "by_the_learned_potential_alone": {"barrier_without_size_correction_eV": null, "energies_along_the_limiting_hop_without_size_correction_eV": [0.0, 0.39, 0.94, 1.15, 0.92, 0.37, 0.0], "limiting_hop_bows_by_Å": 0.2}}, "structure": {"cell": {"a": 8.907, "b": 2.867, "c": 10.314}, "sites": [["Ca", "4c", 0.2421, 0.25, 0.1559], ["Al", "4c", 0.0617, 0.25, 0.3891], ["Al", "4c", 0.0814, 0.25, 0.8973], ["O", "4c", 0.0774, 0.25, 0.5719], ["O", "4c", 0.2968, 0.25, 0.8466], ["O", "4c", 0.3857, 0.25, 0.5196], ["O", "4c", 0.4738, 0.25, 0.2845]], "relaxed_in": "r²SCAN", "starting_structure": "a measured one from the Crystallography Open Database"}, "ground_state": {"method": "r²SCAN", "program": "dft", "energy_above_hull_meV_per_atom": 32, "magnetic_order": "none"}, "notes_on_the_results": {"notes": ["The barrier isn't corrected for the strain between the defect and its periodic copies, which is often worth 0.1 eV. The potential's correction, from a cell of 168 atoms (12.4 Å), wasn't applied, since its energies shift there against each other by up to 0.26 eV, which is more than strain would explain, so the cell's size may matter more than usual. With the larger cell's energies, the potential's own barrier would go from 1.15 to 0.88 eV. No elastic band was run there, and its forms and saddles were only relaxed again, so one of them may have turned into another. By a sum over point charges, the charge's interaction with its copies makes the barrier too high by about 1.0 eV divided by the static permittivity, which wasn't calculated.", "On the potential's vacancy and saddle, r²SCAN found forces of 0.10 eV/Å (rms). Relaxing them in r²SCAN moved atoms by up to 0.02 Å. That took 1 step for the vacancy and 1 step for the saddle.", "Of 6 candidate hops, the potential has a finished band for 1. The search dropped 4 of the 6 beforehand, for lying over about 5 eV halfway or for sliding to another resting place. Those with no finished band include one of 5.79 Å, whose roughly relaxed middle lies at 3.80 eV.", "No barrier is given for all three directions, since the search in the learned potential found no path in all three directions among the hops of up to 6.1 Å that it screened. It dropped 4 of those, for lying over about 5 eV halfway or for sliding to another resting place. Longer hops weren't tried.", "The potential's own barrier has no value, since the top of a hop that may decide the barrier changes from 1.15 to 0.88 eV between supercells of 84 and 168 atoms. Taken as they stand, its energies give 1.15 eV in this supercell.", "The remaining notes are on the crystal's structure and ground state.", "The crystal lies 32 meV per atom above another structure of this formula, one from the Materials Project in space group P2_1/m."]}, "run_times": {"this_property": ["The learned potential PET-MAD, relaxations and nudged elastic bands for a vacancy's hops, then single points of the smaller cell in PET-OMat (83 atoms, at least 1 path, minima and saddles relaxed again with 167 atoms): 3.6 min on 16 vCPUs (AMD EPYC).", "The learned potential PET-MAD, finite-difference Hessian to precondition DFT's steps, 2 runs (83 atoms): 2.3 to 2.4 min each on 4 vCPUs (AMD EPYC).", "r²SCAN single point, 4 runs (83 atoms, 1 k-point, charged cell): 15 to 19 s each on 4 vCPUs (AMD EPYC), summing to 67 s.", "Together these used 81 vCPU-minutes."]}}